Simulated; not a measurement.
{"formula": "Na5Ce3S8", "space_group": "R-3m", "property": "magnetic ground state among collinear orders", "method": {"name": "r²SCAN", "program": "dft", "known_error": "On compounds of Ce, Yb and the actinides in our tests, it told rightly whether a magnet has a net moment or is an antiferromagnet in 29 of 41, and gave moments to 30 of 43 that have no magnetic order. Its competing phases and elements may have used any of our builds. Put on one zero, their energies agreed within 0.13 meV per atom in nine of ten, but about one magnetic run in fifty ended in another state."}, "notes": ["The moments are spins alone, and a site's is that within a sphere whose radius is about 0.4 of its atom's shortest bond.", "r²SCAN leaves the 4f electron of trivalent Ce at the Fermi level, which can make an insulator a metal. A partly filled 4f shell has several states in r²SCAN, and a calculation can end in one that is up to 0.1 eV per atom above the lowest.", "r²SCAN can give a metal moments that are too large, or that the real one lacks, and can choose the wrong order.", "The moment on Ce is the spin alone, without the orbital moment, which opposes the spin and is usually larger."], "caution": "Some of these results are doubtful; see the notes after them.", "values": {"magnetic_order": "antiferromagnetic", "kind_of_order_is_decided_in_this_method": false, "net_moment_μB_per_formula_unit": 0.0, "site_moments_μB": {"Ce": [0.39, -0.39]}, "list_of_orders": [{"order": "the ground state's order (spins opposed in none of the Ce–Ce pairs at 4.08 Å, all at 6.97 Å and none at 7.07 Å)", "energy_meV_per_magnetic_atom": 0.0}, {"order": "parallel spins", "energy_meV_per_magnetic_atom": 0}, {"order": "spins opposed in 2/3 of the Ce–Ce pairs at 4.08 Å, 1/3 at 6.97 Å and 1/3 at 7.07 Å", "energy_meV_per_magnetic_atom": 3.2}, {"order": "spins opposed in 2/3 of the Ce–Ce pairs at 4.08 Å, 1/3 at 6.97 Å and 2/3 at 7.07 Å", "energy_meV_per_magnetic_atom": 3.3}]}, "structure": {"cell": {"a": 8.166, "c": 19.667}, "sites": [["Na", "3a", 0, 0, 0], ["Na", "3b", 0, 0, 0.5], ["Na", "9d", 0.5, 0, 0.5], ["Ce", "9e", 0.5, 0, 0], ["S", "6c", 0, 0, 0.2548], ["S", "18h", 0.1593, 0.8407, 0.5906]], "relaxed_in": "r²SCAN", "starting_structure": "a calculated one from the Alexandria database"}, "ground_state": {"method": "r²SCAN", "program": "dft", "energy_above_hull_meV_per_atom": 13}, "notes_on_the_results": {"notes": ["By their coarse meshes of k-points, the list's energies can be several meV off.", "The magnetic order is undecided, since the lowest states are too close to rank with confidence. One of them has a net moment of 0.3 μB per formula unit, and the values are for another. Spins are parallel out to 4.08 Å, and opposed in all of the Ce–Ce pairs at 6.97 Å and in none at 7.07 Å. The spins form alternating (001) layers, 6.6 Å apart.", "This is the lowest state found from seven collinear starts. The list's distances and energies, per Ce, are from rougher runs with fewer k-points, on the structure relaxed from parallel spins. With the full k-points, and relaxed only where that promised a gain, this state lies 32 meV per Ce below parallel spins. Relaxing this order promised next to no gain, so its structure is the one to which the parallel start relaxed. The list leaves out further states, from +3.3 up."]}}